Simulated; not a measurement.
{"formula": "KTlSiTe2S", "space_group": "C2/m", "property": "relaxed structure and formation energy", "method": {"name": "r²SCAN+rVV10", "program": "our DFT code"}, "notes": ["The values with spin–orbit coupling rest on a further run, with no atom moved. All the others leave it out. In our tests on six compounds, our DFT code and VASP differed by 0.01 eV per atom on average in the coupling's effect on the formation energy.", "The hull is built from a list of measured and predicted phases of these elements, in the same method. Most of those were relaxed by a learned potential and then loosely by DFT, which in a few left the potential's cell as it was.", "Without spin–orbit coupling, which lowers free atoms of Tl, Pb, Bi and Po, the cohesive energy is too high.", "A label such as Te1 counts that element's sites, in the structure's order.", "Our list of phases has no other structure of this formula, so none was compared.", "The gap in r²SCAN+rVV10 is typically 20 to 30% too narrow, by our tests."], "values": {"formation_energy_eV_per_atom": -0.698, "energy_above_hull_meV_per_atom": 10, "cohesive_energy_eV_per_atom": 3.39, "band_gap_eV": 1.74, "gap_is_direct": false, "least_direct_gap_eV": 1.84, "density_g_per_cm3": 4.76, "volume_Å3_per_atom": 32.47, "magnetic_order": "none", "formation_energy_with_spin_orbit_eV_per_atom": -0.675, "band_gap_with_spin_orbit_eV": 1.64, "least_direct_gap_with_spin_orbit_eV": 1.7, "dimensions_of_bonding": 3, "is_polar": false, "nearest_neighbours_Å": {"Si–S": 2.19, "Si–Te": 2.46, "Tl–Te": 3.2, "K–S": 3.46}, "neighbours": {"K": "2 S at 3.46 Å, 5 Te at 3.56 to 3.71 Å and 1 Tl at 3.92 Å", "Tl": "5 Te at 3.20 to 3.49 Å, 1 Si at 3.86 Å and 1 K at 3.92 Å", "Si": "2 S at 2.19 Å (96° apart) and 2 Te at 2.46 and 2.48 Å [SiS₂Te₂ tetrahedron, angles 96 to 115°]", "Te1": "1 Si at 2.46 Å, 3 Tl (1 at 3.36 and 2 at 3.49 Å) and 2 K at 3.64 and 3.71 Å", "Te2": "1 Si at 2.48 Å, 2 Tl at 3.20 and 3.48 Å and 3 K (2 at 3.56 and 1 at 3.58 Å)", "S": "2 Si at 2.19 Å (84° apart) and 2 K at 3.46 Å"}, "shortest_distances_of_other_pairs_Å": {"Si–Si": 2.92, "Tl–S": 3.74}, "lowest_mixture_of_other_formulas": [{"formula": "Tl3SiTe3", "space_group": "P-1", "share_of_atoms": 0.389, "formation_energy_eV_per_atom": -0.309, "structure_is_from": "the Materials Project"}, {"formula": "K2Si2S5", "space_group": "C2/c", "share_of_atoms": 0.3, "formation_energy_eV_per_atom": -1.167, "structure_is_from": "OQMD"}, {"formula": "K2SiTe4", "space_group": "P2_1/c", "share_of_atoms": 0.233, "formation_energy_eV_per_atom": -0.691, "structure_is_by_analogy": true}, {"formula": "K3SiTe3", "space_group": "C2/m", "share_of_atoms": 0.078, "formation_energy_eV_per_atom": -0.974, "structure_is_from": "the Materials Project"}], "energy_above_that_mixture_meV_per_atom": 10}, "structure": {"cell": {"a": 13.699, "b": 6.93, "c": 10.13, "beta": 125.87}, "sites": [["K", "4i", 0.2405, 0, 0.8475], ["Tl", "4i", 0.389, 0, 0.6139], ["Si", "4i", 0.1029, 0, 0.1713], ["Te", "4i", 0.0869, 0, 0.4009], ["Te", "4i", 0.3111, 0, 0.2483], ["S", "4g", 0, 0.2352, 0]], "relaxed_in": "r²SCAN+rVV10", "before_relaxation": {"source": "a calculated one from the Open Quantum Materials Database", "space_group": "C2/m", "cell": {"a": 14.303, "b": 7.108, "c": 10.431, "beta": 126.28}, "sites": [["K", "4i", 0.2078, 0, 0.8269], ["Tl", "4i", 0.3931, 0, 0.603], ["Si", "4i", 0.1045, 0, 0.1643], ["Te", "4i", 0.1035, 0, 0.4026], ["Te", "4i", 0.3046, 0, 0.2334], ["S", "4g", 0, 0.2304, 0]]}}, "notes_on_the_results": {"notes": ["DFT reaches this structure both by itself and after a learned potential has taken the relaxation's first steps. No distortion of lower symmetry was looked for, except any that an order of spins or orbitals brings, so the crystal may be unstable against one.", "Through its 5 Te, Tl shares edges with 3 Tl and 1 Si, and corners with 2 Tl (Tl–Te–Tl 166°) and 3 Si. Through its 2 Te and 2 S, Si shares edges with 1 Tl and 1 Si, and corners with 3 Tl. That count leaves out K.", "The formation energy is relative to bcc K, hcp Tl, diamond Si, trigonal Te and orthorhombic S₈.", "No moments survive from a start with parallel spins.", "The band gap is indirect, from a point near k = (0.02, 0.54, −0.41) to a point near k = (1, 0.19, 0). The least direct gap lies at a point near k = (0, 0.59, 0). Here k is in the reciprocal axes of the conventional cell."], "on_the_method": {"known_error": "On compounds with a large volume per atom in our tests, it missed measured formation enthalpies by 0.06 eV per atom and volumes by 1.7% on average. Its competing phases and elements may have used any of our builds. Put on one zero, their energies agreed within 0.13 meV per atom in nine of ten, but about one magnetic run in fifty ended in another state."}}, "run_times": {"relaxation_and_ground_state": ["The learned potential PET-MAD, first guess at the structure, which DFT may not use (12 atoms): 16 s on 4 vCPUs (AMD EPYC).", "Our DFT code, r²SCAN+rVV10 single point, 3 runs (12 atoms): from 12 s (18 k-points) to 28 s (30 k-points, spin-polarised) on 4 vCPUs (Intel Xeon), summing to 64 s.", "Our DFT code, r²SCAN+rVV10 single point (12 atoms, 108 k-points): 13 s on 16 vCPUs (Intel Xeon).", "Our DFT code, r²SCAN+rVV10 relaxation, 2 runs (12 atoms, 6 steps): 13 s (18 k-points) and 19 s (30 k-points) on 16 vCPUs (Intel Xeon).", "Our DFT code, r²SCAN+rVV10 single point with band energies, 3 runs (12 atoms, 30 k-points): from 17 s (bands at 63 k-points) to 18 s (bands at 66 k-points) on 16 vCPUs (Intel Xeon), summing to 52 s.", "Our DFT code, r²SCAN+rVV10+SOC single point with band energies (12 atoms, 18 k-points, bands at 12 k-points): 19 s on 16 vCPUs (Intel Xeon).", "Together these used 36 vCPU-minutes."]}}